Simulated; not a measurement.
{"formula": "Cs3As2Br9", "space_group": "P-3m1", "property": "band gap", "method": {"name": "HSE06, without phonons or spin–orbit coupling, but for the values that name the coupling", "program": "dft", "known_error": "In our tests on 150 semiconductors to which it gave 1 to 4 eV, HSE06 missed the measured gap by 0.3 eV on average, and was up to about 1 eV too narrow in ionic ones."}, "structure": {"cell": {"a": 7.634, "c": 9.359}, "sites": [["Cs", "1a", 0, 0, 0], ["Cs", "2d", "1/3", "2/3", 0.3245], ["As", "2d", "1/3", "2/3", 0.8114], ["Br", "3e", 0.5, 0, 0], ["Br", "6i", 0.1735, 0.8265, 0.6674]], "relaxed_in": "r²SCAN+rVV10", "starting_structure": "a calculated one from the Open Quantum Materials Database"}, "values": {"band_gap_eV": 2.55, "gap_type": "direct", "valence_top_at": "Γ", "conduction_bottom_at": "Γ", "least_direct_gap_eV": 2.55, "band_gap_with_spin_orbit_eV": 2.5}, "ground_state": {"method": "r²SCAN+rVV10", "program": "dft", "energy_above_hull_meV_per_atom": 0, "band_gap_eV": 2.1, "magnetic_order": "none"}, "notes_on_the_results": {"notes": ["The gap with spin–orbit coupling is HSE06's, less the 0.05 eV that the coupling takes from the gap in r²SCAN on this structure.", "The remaining notes are on the crystal's structure and ground state.", "The crystal's relaxation began in space group P321 with 14 atoms in the primitive cell, and ended within 0.03 Å of the higher symmetry of space group P-3m1."]}, "run_times": {"this_property": ["HSE06 single point with band energies (14 atoms, 18 k-points, bands at 3 k-points): 28 s on 16 vCPUs (Intel Xeon).", "r²SCAN single point, 2 runs (14 atoms): 10 s (18 k-points) and 20 s (100 k-points) on 4 vCPUs (Intel Xeon).", "r²SCAN single point with band energies, 2 runs (14 atoms, 18 k-points): 14 s (bands at 15 k-points) and 19 s (bands at 24 k-points) on 4 vCPUs (Intel Xeon).", "r²SCAN+SOC single point with band energies (14 atoms, 18 k-points, with a search for the band edges over many further k-points): 17 s on 16 vCPUs (Intel Xeon).", "Together these used 16 vCPU-minutes.", "Of these, the runs added for a study of the band edges with spin–orbit coupling (methods run: r²SCAN, r²SCAN+SOC) used 8.7 vCPU-minutes.", "A calculation may also rest on runs that weren't added for it."]}}